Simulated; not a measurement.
{"material": "amorphous Al₅₇Si₃₆Ca₇ oxide", "nominal_atomic_percent": {"Al": 21.55, "Ca": 2.65, "O": 62.19, "Si": 13.61}, "how_its_cells_were_made": "The learned potential PET-MAD-S 1.6 cooled 6 melts of about 102 atoms (starting temperature 3700 to 4100 K) at 82 to 91 K/ps, with its pressure corrected to DFT's, to 45% of their starting temperature, and then to 300 K in a few ps. VASP, in r²SCAN+rVV10 without spin, then relaxed each glass's atoms and volume at 0 K. Springs kept the hot anions from pairing. So fast a quench leaves more disorder than a real glass has, and the composition may really crystallise or unmix.", "cells": 6, "density": {"method": "The volume that VASP's r²SCAN+rVV10 gave after the learned potential's quench.", "known_error": "It was 4% from the measured density (root mean square) in 45 oxide glasses and dense films.", "g_per_cm3": 2.7}, "thermal_conductivity": {"method": "Calculated by the harmonic theory of Allen and Feldman, in r²SCAN+rVV10 without spin, by our plane-wave PAW DFT code. That relaxed each cell's atoms again at its volume, to 0.003 eV/Å, and found its force constants by perturbation theory, at 500 eV and Γ. They were interpolated to 4×4×4 wavevectors, with the long-ranged forces of the Born charges. A mode's diffusivity sums its couplings to the others by the heat flux, and we gave that sum's delta function a Gaussian's standard deviation of 1.4 to 1.5 meV, which is four spacings of the lower half of the modes. The modes have Bose–Einstein statistics, and the structure is frozen at every temperature. Anharmonicity, the long free paths of sound waves, any electrons' heat and a film's interfaces are left out.", "known_error": "It usually reads low, and it failed its check on films. For about 55 bulk oxide glasses at room temperature, it gave a median 0.8 of the measured value, and 0.65 to 1.1 for eight in ten. About a quarter of those were measured as diffusivities, which we multiplied by our own heat capacities. For 19 oxide and nitride films the median was 0.8 too, but that range was 0.5 to 1.6, and it predicted the changes between one laboratory's films no better than assuming none. In–Zn and In–Ga–Zn oxides read 0.45 to 0.75, and no oxide of Hf or Zr could be checked. Other temperatures are nearly unchecked, and the cold values can be much lower still, as Si₃N₄'s was at 100 K.", "numerical_tests": "In tests on three to fourteen oxide cells each, other k-points, a higher cutoff or HSE06 moved the value at 300 K by under 2%. Twice the atoms moved Al₂O₃'s by 2%, and SiO₂'s by −1 ± 8%. VASP's force constants, with our own sum, agreed within 3% in two cells.", "at_300_k_w_per_m_k": 1.05, "its_standard_error_over_the_cells": 0.03, "by_cell_at_300_k_w_per_m_k": {"1": 0.924, "2": 1.12, "3": 0.97, "4": 1.08, "5": 1.08, "6": 1.13}, "thermal_diffusivity_at_300_k_mm2_per_s": 0.51, "by_temperature_w_per_m_k": {"100 K": 0.47, "150 K": 0.69, "200 K": 0.85, "250 K": 0.966, "300 K": 1.05, "400 K": 1.16, "500 K": 1.23, "600 K": 1.27}}, "minimum_thermal_conductivity": {"method": "Cahill and Pohl's formula, for comparison, with the speeds of sound from Voigt's averages of VASP's r²SCAN+rVV10 elastic constants. For those a learned potential proposed how the ions follow a strain.", "known_error": "For about 75 oxides and nitrides, the value at 300 K was a median 1.0 times the measured one, and 0.7 to 1.6 for eight in ten. Such cells' Young's moduli average about a fifth under the measured ones, so the speeds are probably a tenth low.", "longitudinal_and_transverse_speeds_km_per_s": [6.65, 3.74], "at_300_k_w_per_m_k": 1.2, "at_high_temperature_w_per_m_k": 1.4}, "thermodynamics": {"method": "Our harmonic sums over the same r²SCAN+rVV10 modes of our DFT code, at constant volume.", "known_error": "They weren't checked against measurements. They leave out anharmonicity, expansion, the glass transition and the configurational entropy.", "heat_capacity_j_per_g_k": {"100 K": 0.254, "150 K": 0.416, "200 K": 0.555, "250 K": 0.669, "300 K": 0.762, "400 K": 0.897, "500 K": 0.984, "600 K": 1.04}, "vibrational_entropy_at_300_k_j_per_k_and_mole_of_atoms": 14.2, "zero_point_energy_mev_per_atom": 94.6}, "vibrations": {"method": "Our sums over the same harmonic r²SCAN+rVV10 modes and Allen–Feldman diffusivities of our DFT code, with the cells pooled. A participation ratio is 1 where all atoms share a mode's energy equally.", "known_error": "They weren't checked against measurements. In four cells of various glasses, VASP's wavenumbers agreed within about 5 cm⁻¹ (root mean square). So small a cell describes the lowest band poorly, and overstates a localised mode's participation ratio.", "columns": ["per cent of the modes", "their mean diffusivity in mm²/s", "per cent of the conductivity at 300 K", "their mean participation ratio at Γ", "per cent of the infrared intensity at Γ, by the Born charges of every cell"], "by_wavenumber_per_cm": {"0 to 100": [4.3, 0.967, 12.7, 0.39, 0.4], "100 to 200": [12.3, 0.695, 25.5, 0.44, 1.7], "200 to 300": [13.9, 0.591, 22.7, 0.47, 3.9], "300 to 400": [13.6, 0.477, 16.2, 0.47, 7.0], "400 to 500": [11.3, 0.39, 9.6, 0.44, 9.6], "500 to 600": [9.0, 0.332, 5.4, 0.38, 8.7], "600 to 700": [8.1, 0.303, 3.7, 0.35, 10.5], "700 to 800": [7.7, 0.24, 2.2, 0.26, 11.7], "800 to 900": [5.0, 0.159, 0.7, 0.14, 12.6], "900 to 1000": [5.6, 0.152, 0.6, 0.12, 11.8], "1000 to 1100": [5.4, 0.175, 0.5, 0.12, 13.5], "1100 to 1200": [3.0, 0.205, 0.2, 0.09, 7.2], "1200 to 1300": [0.5, 0.08, 0.0, 0.03, 1.5]}}, "dielectric_response": {"method": "Perturbation theory in r²SCAN+rVV10 by our DFT code, on a shifted 2×2×2 mesh, with the ions' part from the harmonic modes at Γ. One soft mode can dominate that part in a cell, so these are medians over every cell.", "known_error": "These weren't themselves checked against measurements. In 356 oxide cells both constants were a median 2% above those of a method in VASP, whose static constant erred by about 25% against measured oxides. That one was 1.6 to 1.8 times too high for five of nine films with much La or Zr, and only 0.4 to 0.6 of the four highest measured constants, those of Nb₂O₅, SrTa₂O₆, LaLuO₃ and a bismuth borate.", "electronic_dielectric_constant": 2.54, "static_dielectric_constant": 6.69, "mean_born_charges_e": {"Al": 2.72, "Ca": 2.37, "O": -1.73, "Si": 3.13}}, "run_times": ["r²SCAN+rVV10 relaxation, perturbation theory with a field and Allen–Feldman sums in our DFT code, 6 runs (100 to 103 atoms): 385 to 503 s each on 16 vCPUs (AMD EPYC, Intel Xeon)."]}